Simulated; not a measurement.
{"formula": "Y2NiPdGa4", "space_group": "Amm2", "property": "Bader charges", "method": {"name": "r²SCAN, with Bader's analysis of the density", "program": "our DFT code", "known_error": "In our tests on over 100 crystals, our DFT code's and VASP's mean charges of an element differed by 0.01 e in the median, and by about 0.3 e at most, in perchlorates, where our DFT code's match a calculation with all the electrons."}, "notes": ["Sites are numbered by element in the order of the structure's list, and are given only where an element's atoms differ by 0.05 e or more.", "A Bader charge is not an oxidation state: in a salt it's usually smaller, and in an alloy it also counts how the atoms share the space.", "Our own script averages the atoms' charges, and gives any maximum of the density on a bond between two like atoms of a non-metal or metalloid to those atoms.", "Electrons between the atoms, as in an electride, count as an atom's unless the density has a maximum there."], "values": {"mean_charges_e": {"Y": 1.66, "Ni": -0.8, "Pd": -1.23, "Ga": -0.32}, "charges_of_unlike_sites_e": {"Ga1": -0.36, "Ga2": -0.28}, "mean_basin_volumes_Å3": {"Y": 15.3, "Ni": 16.7, "Pd": 21.2, "Ga": 18.3}}, "structure": {"cell": {"a": 6.609, "b": 4.26, "c": 10.072}, "sites": [["Y", "2a", 0, 0, 0], ["Y", "2b", 0.5, 0, 0.1603], ["Ni", "2a", 0, 0, 0.2853], ["Pd", "2b", 0.5, 0, 0.8738], ["Ga", "4c", 0.1892, 0, 0.7141], ["Ga", "4c", 0.2974, 0, 0.4426]], "relaxed_in": "r²SCAN", "starting_structure": "a calculated one from the Open Quantum Materials Database"}, "ground_state": {"method": "r²SCAN", "program": "our DFT code", "energy_above_hull_meV_per_atom": 21, "magnetic_order": "none"}, "run_times": {"this_property": ["Our DFT code, r²SCAN single point with Bader charges (8 atoms, 600 k-points): 41 s on 4 vCPUs (AMD EPYC)."]}}